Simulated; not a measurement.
{"formula": "HgCd3Te4", "space_group": "P-4m2", "property": "vacancy", "of": {"defect": "Te vacancy", "site": ["Te", "2g", 0, 0.5, 0.1256], "charge": 0}, "method": {"name": "r²SCAN+rVV10 supercell, relaxed in a fixed cell", "program": "dft", "known_error": "In 25 pure metals the vacancy's energy was 0.3 eV from the measured one on average and up to 1.1 eV off, and five vacancies other than O's in compounds with a gap were 0.2 to 1.1 eV too low; no alloy or metallic compound was checked, and of magnetic compounds only two oxides, whose O vacancies were 0.3 and 0.9 eV too high."}, "notes": ["It is in a supercell of 64 atoms that repeats every 13.0 Å.", "In the compound the chemical potential of Te is at most its element's, and wherever it is lower, the vacancy costs less by as much.", "Only the neutral defect was calculated, though in a crystal with a gap a charged one may cost less.", "An element's sites are numbered in the order in which the structure lists them.", "The values leave out spin–orbit coupling.", "The remaining notes are on the crystal's structure and ground state.", "The ground state's two gaps alone don't show whether spin–orbit coupling has inverted the bands.", "Without spin–orbit coupling, a narrow gap in r²SCAN+rVV10 of a compound of Sb, Te, Hg or Tl can be too wide as well as too narrow.", "With spin–orbit coupling a gap in r²SCAN+rVV10 is usually too narrow, unless the bands are inverted, so it needn't be nearer the real one than the gap without."], "values": {"formation_energy_with_its_atom_put_in_its_element_eV": 1.83, "the_same_with_no_atom_moved_eV": 3.18, "element_as": "trigonal Te (space group P3_121)", "change_of_net_moment_muB": 0.0}, "structure": {"cell": {"a": 4.611, "c": 13.03}, "sites": [["Hg", "1a", 0, 0, 0], ["Cd", "1d", 0, 0, 0.5], ["Cd", "2f", 0.5, 0.5, 0.2501], ["Te", "2g", 0, 0.5, 0.1256], ["Te", "2g", 0, 0.5, 0.625]], "relaxed_in": "r²SCAN+rVV10", "starting_structure": "a calculated one from the Alexandria database"}, "ground_state": {"method": "r²SCAN+rVV10", "program": "dft", "energy_above_hull_meV_per_atom": 3, "magnetic_order": "none"}, "notes_on_the_results": {"notes": ["Of the sites that DFT relaxed, the cheapest is Te1. In the unrelaxed cell, electrons or holes crowd the bands, for which our own rough estimate has taken 0.30 eV off. Without such corrections, relaxing gains 1.66 eV.", "Relaxing moves the nearest atoms: 2 Cd by 0.25 Å outwards; 2 Hg by between 1.98 Å inwards and 0.68 Å outwards. The distances that shorten by 0.4 Å or more, to under 3.6 Å, are 2 Cd–Hg from 4.61 to 3.13 Å.", "The crystal's gap in r²SCAN+rVV10 is 0.71 eV, and the vacancy leaves no level deep in it, and no free electrons or holes. Its filled levels lie in the valence band or near it, so any electrons that it frees lie that low, which doesn't rule out a deep donor.", "A learned potential (PET-OMat) gave DFT its first guesses. It also pushed the atoms around this vacancy to look for other minima, and the lowest that it reached in that way led DFT to the form that counts. Such a search can miss a still lower one. Also relaxed: Te1 from its first guess, 0.27 eV higher (its largest move is Hg's 1.01 Å and its shortest new contact is Hg–Hg at 2.76 Å); Te2, 1.02 eV higher (its largest move is Cd's 0.94 Å and its shortest new contact is Cd–Cd at 2.82 Å)."]}, "run_times": {"this_property": ["The learned potential PET-OMat, relaxations of a supercell with a vacancy (63 atoms, 2 defect positions): 52 s on 16 vCPUs (AMD EPYC).", "r²SCAN+rVV10 relaxation in a fixed cell, 6 runs (9 k-points): from 80 s (63 atoms, 7 steps) to 3.6 min (63 atoms, 16 steps) on 16 vCPUs (AMD EPYC), summing to 12 min.", "r²SCAN+rVV10 single point, 13 runs (63 atoms): from 26 s (9 k-points) to 1.9 min (9 k-points, spin-polarised) on 16 vCPUs (AMD EPYC), summing to 17 min.", "r²SCAN+rVV10 single point (8 atoms, 72 k-points): 12 s on 4 vCPUs (AMD EPYC).", "Together these used 8.1 vCPU-hours.", "Its runs, timed or not, include those on the perfect crystal, but not any shared ones behind its element's energy."]}}